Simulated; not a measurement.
{"formula": "LaO", "space_group": "P6_3/m", "property": "band gap", "method": {"name": "HSE06, without phonons or spin–orbit coupling", "program": "dft", "known_error": "In our tests HSE06 closed several narrow gaps, of up to 0.3 eV, and an optical one of 0.75 eV. A zero can also be false where the real crystal has a lower symmetry."}, "notes": ["The calculation keeps the crystal's symmetry, so it could miss a gap that needs orbitals or charges to order, or atoms to pair."], "values": {"band_gap_eV": 0.0}, "measured": ["Measured on LaO (NaCl type, Fm-3m): band gap 0 eV (metallic, no gap)."], "structure": {"cell": {"a": 9.137, "c": 4.142}, "sites": [["La", "6h", 0.1078, 0.4127, 0.25], ["O", "6h", 0.0337, 0.6361, 0.25]], "relaxed_in": "r²SCAN+rVV10", "starting_structure": "a calculated one from the Alexandria database"}, "ground_state": {"method": "r²SCAN+rVV10", "program": "dft", "energy_above_hull_meV_per_atom": 124, "band_gap_eV": 0.0, "magnetic_order": "none"}, "notes_on_the_results": {"notes": ["The remaining notes are on the crystal's structure and ground state.", "The crystal lies 124 meV per atom above another structure of this formula, one from the Materials Project in space group Fm-3m."]}, "run_times": {"this_property": ["HSE06 single point with band energies (12 atoms, 63 k-points, bands at 8 k-points): 35 s on 16 vCPUs (AMD EPYC)."]}}